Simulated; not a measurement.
{"formula": "Ag2PdCl6", "space_group": "Pnnm", "property": "effective masses", "method": {"name": "r²SCAN without spin–orbit coupling or phonons, as the bare bands' conductivity masses, averaged over each edge's carriers at 300 K", "program": "The DFT code and BoltzTraP2 26.3.1"}, "notes": ["A carrier's mass is the harmonic mean over directions.", "The distance to the next band is the least at one k-point, among the states within 0.1 eV of the edge.", "Coordinates of k are in the reciprocal axes of the conventional cell.", "The remaining notes are on the crystal's structure and ground state.", "r²SCAN puts Cu's and Ag's filled d levels too high, so such a compound's gap is typically 1 to 2 eV too narrow, and can close."], "caution": "Some of these results are doubtful; see the notes after them.", "structure": {"cell": {"a": 6.094, "b": 6.604, "c": 10.859}, "sites": [["Ag", "4e", 0, 0, 0.1851], ["Pd", "2c", 0, 0.5, 0], ["Cl", "4g", 0.2137, 0.2062, 0], ["Cl", "8h", 0.224, 0.6464, 0.1538]], "relaxed_in": "r²SCAN", "starting_structure": "a calculated one from the Open Quantum Materials Database"}, "values": {"electron_mass_mₑ": 4.5, "electron_masses_by_direction_mₑ": {"along a": 2.5, "along b": 6.3, "along c": 9.0}, "electron_density_of_states_mass_mₑ": 8.2, "effective_density_of_conduction_states_at_300_K_per_cm3": 5.9e+20, "conduction_bottom_at": "near k = (0.43, 0, 0.33)", "distance_to_the_next_conduction_band_eV": 0.0, "hole_mass_mₑ": 2.7, "hole_masses_by_direction_mₑ": {"along b": 1.4, "along a": 4.0, "along c": 6.4}, "hole_density_of_states_mass_mₑ": 7.9, "effective_density_of_valence_states_at_300_K_per_cm3": 5.6e+20, "valence_top_at": "near k = (0.28, 0, 0)", "distance_to_the_next_valence_band_eV": 0.0}, "ground_state": {"method": "r²SCAN", "program": "dft", "energy_above_hull_meV_per_atom": 0, "magnetic_order": "none"}, "notes_on_the_results": {"notes": ["HSE06 puts the conduction bottom at zone-boundary point k = (0.5, 0, 0.5), so the electrons' masses may differ from these.", "HSE06 puts the valence top near k = (0, 0.33, 0), so the holes' masses may differ from these.", "The gap of these bands, 0.65 eV, is well under HSE06's with spin–orbit coupling, 1.38, so their edges may be other states than the real ones, or have other shapes."], "on_the_method": {"known_error": "We have no test on bands as narrow as its electrons', whose masses depend strongly on the functional, and whose real carriers often hop as small polarons."}}, "run_times": {"this_property": ["r²SCAN single point with band energies, 6 runs (18 atoms, 75 k-points): from 16 s (bands at 30 k-points) to 38 s (bands at 182 k-points) on 16 vCPUs (Intel Xeon), summing to 2.5 min.", "r²SCAN single point with band energies (18 atoms, 75 k-points, bands at 2 k-points): 18 s on 4 vCPUs (Intel Xeon).", "BoltzTraP2, band interpolation and Boltzmann transport (18 atoms, 9 bands, 685 irreducible k-points): 10 s on 4 vCPUs (AMD EPYC).", "Together these used 41 vCPU-minutes."]}}